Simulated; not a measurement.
{"title": "HCl turning NH₂ into NH₃, with H₂O as the proton's relay, on AlN(0001), with NH₂ on three in four of the top Al atoms and NH₃ on the rest", "sort": "an anion's removal by an acid", "process": "chemical etching, by neutral molecules or atoms in a vacuum, with no ions, light or solvent", "equation": "*Al + *NH₂ + HCl(g) + H₂O(g) → *Al–Cl + H₂O(g) + NH₃(g)", "notation": "A star marks an atom that is bound to the rest of the solid, a dot a dangling bond, and (g) one molecule or atom in the gas.", "surface": "AlN(0001), with NH₂ on three in four of the top Al atoms and NH₃ on the rest.", "molecules": ["HCl, hydrogen chloride", "H₂O, water"], "series": [{"series": "A molecule parts over two of the surface's atoms (the proton's relay: H₂O; the surface: AlN(0001), with NH₂ on three in four of the top Al atoms and NH₃ on the rest; the atoms to which its halves are drawn: Al and NH₂)", "what_changes": "the etchant", "here": "HCl"}, {"series": "A molecule parts over two of the surface's atoms (the etchant: HCl; the surface: AlN(0001), with NH₂ on three in four of the top Al atoms and NH₃ on the rest; the atoms to which its halves are drawn: Al and NH₂)", "what_changes": "the proton's relay", "here": "H₂O"}, {"series": "A molecule parts over two of the surface's atoms (the etchant: HCl; the proton's relay: H₂O; the atoms to which its halves are drawn: a cation and NH₂)", "what_changes": "the surface and its site", "here": "AlN(0001), with NH₂ on three in four of the top Al atoms and NH₃ on the rest; Al and NH₂"}], "method": {"slab": "The slab was cut from the bulk crystal, with 4 bilayers, and H on three in four of the back's N atoms, which fills its bands. The lowest 2 bilayers and those H are held. The best arrangements from annealing with the learned potential PET-MAD-S were at most 0.01 eV lower in DFT. For this record DFT relaxed all but the 57 held atoms of the slab's 144 (Al₄₈N₆₀H₃₆), in a periodic cell of 10.75 by 10.75 Å at 120° (1.00 nm²) that is 27.5 Å high.", "dft": "Plane-wave PAW DFT, with a cutoff of 540 eV (around which the plane waves fade out), the Γ point alone, Gaussian smearing of 0.01 eV and a dipole correction. Each gas is one molecule in a box, at the same cutoff. Structures were converged on r²SCAN+rVV10's own forces, to 0.03 eV/Å unless a doubt says otherwise, by our optimiser, in which a learned potential only chooses the next point. Each energy is then a single point with a search for lower electronic states, magnetic ones included. The values in HSE06-D3(BJ), rev-vdW-DF2, RPBE and ωB97M-V are such single points on r²SCAN+rVV10's structures, and not those methods' own minima or saddles. RPBE has no dispersion term, so can put a state that dispersion binds, as it does a large adsorbed molecule, far too high.", "search": "Paths were searched with the potential PET-MAD (PET-MAD-S 1.6, learned from r²SCAN without spin), with D3(BJ) added. From 5 choices of reacting atoms it relaxed 128 poses with the bonds half made, tried to climb from 26 of them to saddles, and drove the bonds from 16 other starts, and found 7 paths, repeats included. The choices were of these sorts: over two bonded atoms; over two atoms that aren't bonded. One of the lowest paths was then tried in DFT. Each saddle has a negative curvature in DFT, and was followed down on both sides. A lower path, or another reaction altogether, may exist. Any barrier between the gas and the path's start wasn't searched for in DFT. Beside those counts, a second search from 35 new starts, with another learned potential, offered DFT one further path. The path that is given came from it. The lowest product was also sought by a second search, from new starts.", "zero_point_terms": "They are harmonic, from the vibrations of 18 atoms at and around the reacting bonds, with all the others held.", "warnings": "The optimiser's points go through the program's interface for dynamics, which can warn of a trajectory's energy whenever the search jumps to an unrelated structure. A real change of electronic state at a given structure shows against its single point, and is then listed as a doubt."}, "known_errors": ["This sort of step hasn't been checked against measurements. Where 17 saddles from the same search were set against experiments, mostly for small molecules on silicon and metals, r²SCAN+rVV10's energy from the gas was off by 0.38 eV on average (70% of their mean size), and too low in 16.", "In a random 44 steps with a whole barrier, a harder search from another seed moved that by a mean 0.04 eV (3%), and lowered no highest saddle by over 0.05 eV, but in two it found only a barrier 0.3 or 0.5 eV (5 or 48%) higher. Of eight with a partial or stray path, it lowered one by 1.05 eV (75% of those barriers' mean). Of 11 with no barrier, it gave a saddle in one. ", "Energies are electronic ones, extrapolated to no smearing, with no zero-point, thermal or entropy terms and no spin–orbit coupling. They hold for this slab and coverage, and the slab's size wasn't varied for this case."], "doubts": ["Some of these results are doubtful; see the notes after them."], "reacting_bonds": {"mechanism_searched": "The molecule's Cl goes to Al. Its H goes to NH₂, which leaves as NH₃. The proton goes by way of H₂O, which takes it and gives up one of its own.", "site_and_mechanism": "over two atoms that aren't bonded", "bonds_to_form": ["Al86–Cl145", "O147–H146", "N133–H148"], "bonds_to_break": ["Cl145–H146", "O147–H148"], "bonds_free_to_break_or_stay": ["N133–Al93"]}, "outcome": "Three saddles were found on the path.", "values": [{"quantity": "barrier", "definition": "The energy of saddle 2 less that of intermediate 2. It's the path's largest rise from a minimum to a later saddle.", "eV": {"r²SCAN+rVV10": 1.36, "HSE06-D3(BJ)": 1.37, "rev-vdW-DF2": 1.24, "RPBE": 1.1, "ωB97M-V": 1.28}, "agreement": "The slab's 4 methods with dispersion span 0.13 eV, or 10% of r²SCAN+rVV10's value.", "zero_point_term_to_add_eV": {"r²SCAN+rVV10": -0.02}}, {"quantity": "saddle's energy from the gas", "definition": "The energy of saddle 2 less that of the reactants apart. It's negative where the saddle lies below the gas's level.", "eV": {"r²SCAN+rVV10": -0.41, "HSE06-D3(BJ)": -0.38, "rev-vdW-DF2": -0.36, "RPBE": 0.19, "ωB97M-V": -0.36}, "agreement": "The slab's 4 methods with dispersion agree on the sign, and span 0.05 eV, or 12% of r²SCAN+rVV10's value. RPBE, without dispersion, has the opposite sign to r²SCAN+rVV10.", "zero_point_term_to_add_eV": {"r²SCAN+rVV10": 0.26}}, {"quantity": "reverse barrier", "definition": "The energy of saddle 2 less that of the path's end. It's the largest such rise on the way back from the path's end.", "eV": {"r²SCAN+rVV10": 1.39, "HSE06-D3(BJ)": 1.44, "rev-vdW-DF2": 1.31, "RPBE": 1.3, "ωB97M-V": 1.4}, "agreement": "The slab's 4 methods with dispersion span 0.13 eV, or 9% of r²SCAN+rVV10's value.", "zero_point_term_to_add_eV": {"r²SCAN+rVV10": 0.04}}, {"quantity": "adsorption energy", "definition": "The energy of the adsorbed complex less that of the reactants apart. It's negative where the gas binds, before it reacts. Only places near the reacting sites were searched.", "eV": {"HSE06-D3(BJ)": -0.86, "rev-vdW-DF2": -0.82, "RPBE": -0.25, "ωB97M-V": -0.76}, "zero_point_term_to_add_eV": {"r²SCAN+rVV10": 0.13}}, {"quantity": "reaction energy", "definition": "The energy of the products apart less that of the reactants apart. It's negative where the step releases energy. The surface after was relaxed from this path's end, and may not be in its lowest form.", "eV": {"r²SCAN+rVV10": -1.1, "HSE06-D3(BJ)": -1.16, "rev-vdW-DF2": -1.05, "RPBE": -1.03, "ωB97M-V": -1.13}, "agreement": "The slab's 4 methods with dispersion agree on the sign, and span 0.11 eV, or 10% of r²SCAN+rVV10's value. RPBE, without dispersion, has the same sign as r²SCAN+rVV10.", "zero_point_term_to_add_eV": {"r²SCAN+rVV10": 0.06}}, {"quantity": "reaction energy before anything leaves", "definition": "The energy of the path's end less that of the reactants apart.", "eV": {"r²SCAN+rVV10": -1.8, "HSE06-D3(BJ)": -1.82, "rev-vdW-DF2": -1.67, "RPBE": -1.1, "ωB97M-V": -1.77}, "agreement": "The slab's 4 methods with dispersion agree on the sign, and span 0.15 eV, or 8% of r²SCAN+rVV10's value. RPBE, without dispersion, has the same sign as r²SCAN+rVV10.", "zero_point_term_to_add_eV": {"r²SCAN+rVV10": 0.22}}, {"quantity": "desorption energy of what leaves", "definition": "The energy of the products apart less that of the path's end. It includes the surface's relaxation afterwards, and no barrier to it was searched for.", "eV": {"r²SCAN+rVV10": 0.7, "HSE06-D3(BJ)": 0.66, "rev-vdW-DF2": 0.62, "RPBE": 0.08, "ωB97M-V": 0.63}, "agreement": "The slab's 4 methods with dispersion agree on the sign, and span 0.08 eV, or 11% of r²SCAN+rVV10's value. RPBE, without dispersion, has the same sign as r²SCAN+rVV10.", "zero_point_term_to_add_eV": {"r²SCAN+rVV10": -0.15}}], "rate_constants": {"about": "log₁₀ of rates in s⁻¹ over one saddle at one site, by harmonic transition-state theory. Each takes its method's energies, and r²SCAN+rVV10's quantum vibrations of the atoms that the zero-point terms cover, with those under 50 cm⁻¹ raised to that. The spread is that of the methods with dispersion. It isn't the whole error, since tunnelling, other paths, anharmonic motion and the other atoms' entropy are left out. None is given where a barrier is too low for the theory, or from a molecule that the method binds by under 3kT. They haven't been checked against measurements, and aren't rates of growth or etching.", "tables": [{"of": "From intermediate 2 over saddle 2.", "rates": [{"celsius": 25, "log10_per_second": {"r²SCAN+rVV10": -9.7, "HSE06-D3(BJ)": -9.8, "rev-vdW-DF2": -7.7, "RPBE": -5.3, "ωB97M-V": -8.4}, "spread_in_decades": 2.1}, {"celsius": 250, "log10_per_second": {"r²SCAN+rVV10": 0.3, "HSE06-D3(BJ)": 0.3, "rev-vdW-DF2": 1.5, "RPBE": 2.8, "ωB97M-V": 1.1}, "spread_in_decades": 1.2}, {"celsius": 600, "log10_per_second": {"r²SCAN+rVV10": 5.7, "HSE06-D3(BJ)": 5.7, "rev-vdW-DF2": 6.4, "RPBE": 7.2, "ωB97M-V": 6.2}, "spread_in_decades": 0.7}]}, {"of": "Backwards from the path's end over saddle 2. The molecule can desorb instead, so this doesn't rank gases by how readily they react.", "rates": [{"celsius": 25, "log10_per_second": {"r²SCAN+rVV10": -12.4, "HSE06-D3(BJ)": -13.3, "rev-vdW-DF2": -11.1, "RPBE": null, "ωB97M-V": -12.7}, "spread_in_decades": 2.2}, {"celsius": 250, "log10_per_second": {"r²SCAN+rVV10": -2.2, "HSE06-D3(BJ)": -2.7, "rev-vdW-DF2": -1.4, "RPBE": null, "ωB97M-V": -2.3}, "spread_in_decades": 1.3}, {"celsius": 600, "log10_per_second": {"r²SCAN+rVV10": 3.2, "HSE06-D3(BJ)": 2.9, "rev-vdW-DF2": 3.7, "RPBE": null, "ωB97M-V": 3.1}, "spread_in_decades": 0.8}]}]}, "notes": ["Where two minima follow each other on the path, the saddle between them wasn't located. They can differ in conformation or in bonding.", "A separate search over sites and conformers found no product of this equation alone that lies more than 0.05 eV below this path's."], "states": {"about": "All of these are r²SCAN+rVV10's, unless a key names another method. An atom's number is its place in the cell, and a bonded neighbour is any atom within about 1.3 times the sum of the covalent radii, which at a saddle can be a mere contact. Energies count from the surface before the step, with any arriving gas far away. An imaginary wavenumber is from DFT's curvature along a direction that the optimiser's model gave, so its size is a lower limit. Stiff vibrations are the harmonic ones above 1300 cm⁻¹, of the atoms around the reacting bonds alone. A slab's gap and edges are those of the whole thin slab at its k-points, surface states and underside included, so they aren't the material's own. Where a molecule has no bound empty level, its LUMO is a state of its box. The dipole is the whole cell's, and is positive where its positive end is on top.", "in_order": [{"state": "the surface before the step", "is": "a minimum", "lengths_Å": {"N133–Al93": 1.85}, "stiff_vibrations_per_cm": [1497, 1615, 3416, 3509, 3545, 3615], "bonded_neighbours_Å": {"Al86": "N110 1.86, N77 1.89, N73 1.89, N74 1.90", "Al93": "N133 1.85, N77 1.90, N81 1.90, N80 1.90", "N133": "H135 1.01, H134 1.01, Al93 1.85"}, "bader_charges_e": {"Al86": 2.5, "Al93": 2.51, "N133": -1.52}, "gap_eV": {"r²SCAN+rVV10": 2.89, "HSE06-D3(BJ)": 3.47}, "band_edges_from_the_vacuum_eV": {"r²SCAN+rVV10": {"highest_filled": -5.23, "lowest_empty": -2.35}, "HSE06-D3(BJ)": {"highest_filled": -5.87, "lowest_empty": -2.41}}, "dipole_e_Å": -0.86}, {"state": "the first arriving gas", "is": "a molecule of HCl", "lengths_Å": {"Cl145–H146": 1.28}, "stiff_vibrations_per_cm": [2974], "bonded_neighbours_Å": {"Cl145": "H146 1.28", "H146": "Cl145 1.28"}, "bader_charges_e": {"Cl145": -0.29, "H146": 0.29}, "homo_lumo_gap_eV": {"r²SCAN+rVV10": 7.77, "HSE06-D3(BJ)": 8.29}}, {"state": "the second arriving gas", "is": "a molecule of H₂O", "lengths_Å": {"O147–H148": 0.96}, "stiff_vibrations_per_cm": [1642, 3811, 3913], "bonded_neighbours_Å": {"O147": "H148 0.96, H149 0.96", "H148": "O147 0.96"}, "bader_charges_e": {"O147": -1.13, "H148": 0.57}, "homo_lumo_gap_eV": {"r²SCAN+rVV10": 7.22, "HSE06-D3(BJ)": 7.97}}, {"state": "the adsorbed complex", "is": "a minimum off the path, the lowest that was found with the gas whole, which may lie at another site", "lengths_Å": {"O147–H146": 1.55, "Cl145–H146": 1.36, "O147–H148": 1.02, "H148–N113": 1.69, "H148–H124": 1.9}, "bonded_neighbours_Å": {"N113": "H114 1.02, H115 1.03, Al87 1.90", "H124": "N122 1.02", "Cl145": "H146 1.36", "H146": "Cl145 1.36", "O147": "H149 0.96, H148 1.02", "H148": "O147 1.02"}, "bader_charges_e": {"N113": -1.54, "H124": 0.44, "Cl145": -0.52, "H146": 0.45, "O147": -1.2, "H148": 0.61, "sum over the atoms from the gas": -0.08}, "gap_eV": {"r²SCAN+rVV10": 2.71, "HSE06-D3(BJ)": 3.3}, "dipole_e_Å": -1.19}, {"state": "the path's start", "is": "a minimum", "energy_eV": -0.79, "lengths_Å": {"Al86–Cl145": 5.44, "O147–H146": 1.58, "N133–H148": 1.81, "Cl145–H146": 1.35, "O147–H148": 1.0, "N133–Al93": 1.89}}, {"state": "saddle 1", "is": "a saddle", "energy_eV": -0.75, "lengths_Å": {"Al86–Cl145": 5.22, "O147–H146": 1.29, "N133–H148": 1.48, "Cl145–H146": 1.49, "O147–H148": 1.09, "N133–Al93": 1.91}, "angles_deg": {"H146–Cl145–Al86": 61, "Cl145–H146–O147": 179, "H148–O147–H146": 114, "O147–H148–N133": 176, "Al93–N133–H148": 147}, "imaginary_wavenumber_per_cm": 382, "bonded_neighbours_Å": {"Al86": "N110 1.84, N74 1.89, N77 1.89, N73 1.89", "Al93": "N77 1.88, N81 1.90, N80 1.90, N133 1.91", "N133": "H134 1.01, H135 1.03, Al93 1.91", "Cl145": "H146 1.49", "H146": "Cl145 1.49", "O147": "H149 0.96, H148 1.09", "H148": "O147 1.09"}, "bader_charges_e": {"Al86": 2.51, "Al93": 2.5, "N133": -1.48, "Cl145": -0.65, "H146": 0.52, "O147": -1.19, "H148": 0.6}, "gap_eV": {"r²SCAN+rVV10": 2.73, "HSE06-D3(BJ)": 3.31}, "dipole_e_Å": -1.35}, {"state": "intermediate 1", "is": "a minimum", "energy_eV": -1.74, "lengths_Å": {"Al86–Cl145": 4.72, "O147–H146": 0.99, "N133–H148": 1.08, "Cl145–H146": 2.16, "O147–H148": 2.54, "N133–Al93": 1.92}}, {"state": "intermediate 2", "is": "a minimum", "energy_eV": -1.78, "lengths_Å": {"Al86–Cl145": 4.74, "O147–H146": 0.99, "N133–H148": 1.06, "Cl145–H146": 2.1, "O147–H148": 3.17, "N133–Al93": 1.94}, "bonded_neighbours_Å": {"Al86": "N110 1.80, N74 1.90, N77 1.90, N73 1.90", "Al93": "N77 1.87, N81 1.87, N80 1.89, N133 1.94", "N133": "H134 1.02, H135 1.02, H148 1.06, Al93 1.94", "Cl145": "none", "H146": "O147 0.99", "O147": "H149 0.96, H146 0.99", "H148": "N133 1.06"}, "bader_charges_e": {"Al86": 2.51, "Al93": 2.5, "N133": -1.44, "Cl145": -0.79, "H146": 0.61, "O147": -1.22, "H148": 0.47}, "gap_eV": {"r²SCAN+rVV10": 2.35, "HSE06-D3(BJ)": 2.89}, "dipole_e_Å": -1.63}, {"state": "saddle 2", "is": "a saddle", "energy_eV": -0.41, "lengths_Å": {"Al86–Cl145": 4.16, "O147–H146": 0.99, "N133–H148": 1.02, "Cl145–H146": 2.05, "O147–H148": 3.32, "N133–Al93": 2.92}, "angles_deg": {"H146–Cl145–Al86": 93, "Cl145–H146–O147": 167, "H148–O147–H146": 76, "O147–H148–N133": 63, "Al93–N133–H148": 82}, "imaginary_wavenumber_per_cm": 131, "bonded_neighbours_Å": {"Al86": "N74 1.87, N77 1.88, N110 1.89, N73 1.90", "Al93": "N77 1.88, N81 1.89, N80 1.96, N110 2.13", "N133": "H134 1.01, H148 1.02, H135 1.02", "Cl145": "none", "H146": "O147 0.99", "O147": "H149 0.96, H146 0.99", "H148": "N133 1.02"}, "bader_charges_e": {"Al86": 2.5, "Al93": 2.48, "N133": -1.17, "Cl145": -0.8, "H146": 0.61, "O147": -1.22, "H148": 0.39}, "gap_eV": {"r²SCAN+rVV10": 2.77, "HSE06-D3(BJ)": 3.34}, "dipole_e_Å": -1.3, "other_bonds_since_the_reactants": "Al93–N110 formed"}, {"state": "intermediate 3", "is": "a minimum", "energy_eV": -0.63, "lengths_Å": {"Al86–Cl145": 3.93, "O147–H146": 0.99, "N133–H148": 1.02, "Cl145–H146": 2.09, "O147–H148": 3.26, "N133–Al93": 3.98}, "other_bonds_since_the_reactants": "Al93–N110 formed"}, {"state": "saddle 3", "is": "a saddle", "energy_eV": -0.44, "lengths_Å": {"Al86–Cl145": 3.2, "O147–H146": 0.98, "N133–H148": 1.01, "Cl145–H146": 2.08, "O147–H148": 3.39, "N133–Al93": 4.52}, "angles_deg": {"H146–Cl145–Al86": 112, "Cl145–H146–O147": 169, "H148–O147–H146": 91, "O147–H148–N133": 57, "Al93–N133–H148": 93}, "imaginary_wavenumber_per_cm": 113, "bonded_neighbours_Å": {"Al86": "N77 1.86, N74 1.87, N73 1.95, N110 2.37", "Al93": "N110 1.85, N81 1.88, N80 1.89, N77 1.89", "N133": "H134 1.01, H148 1.01, H135 1.02", "Cl145": "none", "H146": "O147 0.98", "O147": "H149 0.96, H146 0.98", "H148": "N133 1.01"}, "bader_charges_e": {"Al86": 2.46, "Al93": 2.5, "N133": -1.11, "Cl145": -0.78, "H146": 0.61, "O147": -1.21, "H148": 0.35}, "gap_eV": {"r²SCAN+rVV10": 2.71, "HSE06-D3(BJ)": 3.28}, "dipole_e_Å": -0.95, "other_bonds_since_the_reactants": "Al93–N110 formed, and Al86–N110 parted"}, {"state": "the path's end", "is": "a minimum", "energy_eV": -1.8, "lengths_Å": {"Al86–Cl145": 2.24, "O147–H146": 0.98, "N133–H148": 1.01, "Cl145–H146": 2.91, "O147–H148": 3.58, "N133–Al93": 5.14}, "bonded_neighbours_Å": {"Al86": "N77 1.87, N74 1.87, N73 1.87, Cl145 2.24", "Al93": "N110 1.86, N81 1.89, N80 1.90, N77 1.90", "N133": "H148 1.01, H134 1.01, H135 1.02", "Cl145": "Al86 2.24", "H146": "O147 0.98", "O147": "H149 0.96, H146 0.98", "H148": "N133 1.01"}, "bader_charges_e": {"Al86": 2.49, "Al93": 2.5, "N133": -1.1, "Cl145": -0.83, "H146": 0.6, "O147": -1.21, "H148": 0.35}, "gap_eV": {"r²SCAN+rVV10": 2.69, "HSE06-D3(BJ)": 3.27}, "dipole_e_Å": -1.06, "other_bonds_since_the_reactants": "Al93–N110 formed, and Al86–N110 parted"}, {"state": "the surface after the step", "is": "a minimum", "lengths_Å": {"Al86–Cl145": 2.24}, "stiff_vibrations_per_cm": [1595, 3517, 3578], "bonded_neighbours_Å": {"Al86": "N77 1.87, N74 1.87, N73 1.87, Cl145 2.24", "Al93": "N110 1.85, N80 1.90, N81 1.90, N77 1.90", "Cl145": "Al86 2.24"}, "bader_charges_e": {"Al86": 2.49, "Al93": 2.5, "Cl145": -0.82}, "gap_eV": {"r²SCAN+rVV10": 2.59, "HSE06-D3(BJ)": 3.17}, "band_edges_from_the_vacuum_eV": {"r²SCAN+rVV10": {"highest_filled": -5.3, "lowest_empty": -2.71}, "HSE06-D3(BJ)": {"highest_filled": -5.95, "lowest_empty": -2.78}}, "dipole_e_Å": -1.06, "other_bonds_since_the_reactants": "Al93–N110 formed, and Al86–N110 parted"}, {"state": "the first leaving gas", "is": "a molecule of H₂O", "lengths_Å": {"O147–H146": 0.96}, "stiff_vibrations_per_cm": [1642, 3810, 3913], "bonded_neighbours_Å": {"H146": "O147 0.96", "O147": "H149 0.96, H146 0.96"}, "bader_charges_e": {"H146": 0.57, "O147": -1.14}, "homo_lumo_gap_eV": {"r²SCAN+rVV10": 7.22, "HSE06-D3(BJ)": 7.97}}, {"state": "the second leaving gas", "is": "a molecule of NH₃", "lengths_Å": {"N133–H148": 1.01}, "stiff_vibrations_per_cm": [1669, 1669, 3474, 3592, 3592], "bonded_neighbours_Å": {"N133": "H134 1.01, H148 1.01, H135 1.01", "H148": "N133 1.01"}, "bader_charges_e": {"N133": -1.05, "H148": 0.35}, "homo_lumo_gap_eV": {"r²SCAN+rVV10": 6.23, "HSE06-D3(BJ)": 6.76}}]}, "structures": {"about": "Positions in Å of the reacting groups and the atoms that hold them, with the vacuum along +z. The minima and saddles are r²SCAN+rVV10's. The slab is periodic in its plane, so two bonded atoms may be printed a cell apart.", "the path's start": "N73 -1.80 6.21 14.42; N74 -1.79 9.30 14.42; N77 0.89 7.76 14.45; N80 3.57 9.31 14.46; N81 0.90 10.87 14.45; Al86 -0.90 7.75 15.04; Al93 1.77 9.31 15.08; N110 -0.82 7.64 16.89; N133 1.69 9.40 16.97; H134 2.35 8.74 17.36; H135 1.95 10.35 17.22; Cl145 0.33 6.08 20.07; H146 0.37 7.40 19.76; O147 0.45 8.94 19.45; H148 0.89 9.11 18.57; H149 1.00 9.36 20.11", "saddle 1": "N73 -1.80 6.21 14.42; N74 -1.79 9.31 14.41; N77 0.89 7.76 14.45; N80 3.57 9.31 14.47; N81 0.90 10.87 14.46; Al86 -0.91 7.76 15.03; Al93 1.77 9.30 15.07; N110 -0.81 7.66 16.86; N133 1.77 9.43 16.98; H134 2.63 8.99 17.29; H135 1.89 10.44 17.12; Cl145 0.29 6.25 19.89; H146 0.44 7.69 19.52; O147 0.58 8.93 19.21; H148 1.08 9.10 18.25; H149 1.13 9.31 19.90", "saddle 2": "N73 -1.76 6.26 14.48; N74 -1.79 9.34 14.40; N77 0.95 7.68 14.30; N80 3.48 9.30 14.55; N81 0.89 10.85 14.46; Al86 -0.81 7.84 14.93; Al93 1.61 9.23 15.13; N110 0.06 8.57 16.44; N133 2.26 9.34 17.98; H134 3.12 9.53 18.47; H135 1.49 9.60 18.61; Cl145 -1.00 7.01 19.01; H146 -0.52 8.94 19.52; O147 -0.24 9.89 19.54; H148 2.18 8.33 17.89; H149 -0.30 10.15 20.46", "saddle 3": "N73 -1.75 6.29 14.56; N74 -1.76 9.31 14.49; N77 0.93 7.68 14.32; N80 3.53 9.31 14.45; N81 0.88 10.89 14.40; Al86 -0.75 7.87 15.10; Al93 1.71 9.29 14.93; N110 0.81 8.95 16.52; N133 2.50 10.11 19.31; H134 3.05 10.74 19.89; H135 1.55 10.12 19.68; Cl145 -1.13 7.36 18.23; H146 -0.68 9.05 19.36; O147 -0.44 9.93 19.72; H148 2.86 9.18 19.47; H149 -1.13 10.14 20.35", "the path's end": "N73 -1.80 6.21 14.46; N74 -1.78 9.30 14.45; N77 0.89 7.76 14.47; N80 3.57 9.31 14.43; N81 0.90 10.86 14.43; Al86 -0.89 7.75 14.99; Al93 1.79 9.32 15.08; N110 1.75 9.33 16.94; N133 3.04 11.27 19.67; H134 2.81 12.25 19.79; H135 2.23 10.74 20.00; Cl145 -0.88 7.69 17.24; H146 0.95 9.43 18.67; O147 0.64 9.53 19.60; H148 3.80 11.07 20.31; H149 -0.13 8.96 19.65"}, "notes_on_the_results": {"doubts": ["The slab is undoped, so the field of the crystal's spontaneous polarisation isn't screened by carriers. Its lowest empty level lies at its back, which narrows its gap and can take an adsorbate's electron."]}, "run_times": ["search for the step's paths with the learned potential PET-MAD and D3(BJ) (149 atoms): 2,424 s on 16 vCPUs (Intel Xeon).", "starts for a second search with the learned potential PET-MAD and D3(BJ) (149 atoms): 617 s on 8 vCPUs (AMD EPYC).", "searches for saddles and their ends with a learned potential, and not DFT (149 atoms): 108 s on one shared H100.", "single points on a second search's paths with the learned potential PET-MAD and D3(BJ) (149 atoms): 101 s on 4 vCPUs (AMD EPYC).", "r²SCAN+rVV10 relaxation, with the learned potential PET-MAD choosing the steps, 13 runs (142 to 149 atoms): 24 to 102 s each on 16 vCPUs (AMD EPYC, Intel Xeon, Intel Xeon 6975P-C).", "r²SCAN+rVV10 single point, with a search for lower electronic states, 21 runs (142 to 149 atoms): 32 to 131 s each on 16 vCPUs (AMD EPYC, Intel Xeon, Intel Xeon 6975P-C).", "r²SCAN+rVV10 relaxation of a molecule in the DFT code, with the learned potential PET-MAD choosing the steps, 5 runs (2 to 4 atoms): 9 to 26 s each on 8 vCPUs (AMD EPYC).", "r²SCAN+rVV10 single point of a molecule in the DFT code, with a search for lower electronic states, 5 runs (2 to 4 atoms): 13 to 21 s each on 8 vCPUs (AMD EPYC).", "r²SCAN+rVV10 search for saddles and their ends in the DFT code, with the learned potential PET-MAD choosing the steps (149 atoms): 577 s on 16 vCPUs (AMD EPYC).", "search for the lowest product with the learned potential PET-MAD and D3(BJ), 2 runs (146 to 149 atoms): 405 to 418 s each on 16 vCPUs (AMD EPYC).", "first guesses at the step's saddles with the learned potential PET-MAD and D3(BJ) (146 atoms): 438 s on 16 vCPUs (Intel Xeon).", "relaxations with a learned potential, and not DFT (142 atoms): 34 s on one shared H100.", "checks of the proposed structures with the learned potential PET-MAD and D3(BJ) (146 atoms): 47 s on 8 vCPUs (AMD EPYC).", "relaxations with the learned potential PET-MAD and D3(BJ) (142 atoms): 106 s on 8 vCPUs (AMD EPYC).", "rev-vdW-DF2 single point of a molecule in the DFT code, with a search for lower electronic states, 4 runs (2 to 4 atoms): 9 to 14 s each on 8 vCPUs (AMD EPYC).", "RPBE single point of a molecule in the DFT code, with a search for lower electronic states, 4 runs (2 to 4 atoms): 6 to 9 s each on 8 vCPUs (AMD EPYC).", "HSE06-D3(BJ) single point of a molecule in the DFT code, with a search for lower electronic states, 4 runs (2 to 4 atoms): 11 to 26 s each on 8 vCPUs (AMD EPYC, Intel Xeon).", "ωB97M-V single point of a molecule in the DFT code, with a search for lower electronic states, 4 runs (2 to 4 atoms): 30 to 73 s each on 8 vCPUs (AMD EPYC, Intel Xeon).", "rev-vdW-DF2 single point, with a search for lower electronic states (144 atoms): 26 s on 16 vCPUs (AMD EPYC).", "RPBE single point, with a search for lower electronic states (144 atoms): 16 s on 16 vCPUs (AMD EPYC).", "HSE06-D3(BJ) single point, with a search for lower electronic states (144 atoms): 12 s on one H200.", "ωB97M-V single point, with a search for lower electronic states (144 atoms): 20 s on one H200.", "rev-vdW-DF2 single points on 7 structures in the DFT code, with a search for lower electronic states (149 atoms): 258 s on 16 vCPUs (AMD EPYC).", "RPBE single points on 7 structures in the DFT code, with a search for lower electronic states (149 atoms): 119 s on 16 vCPUs (AMD EPYC).", "HSE06-D3(BJ) single points on 7 structures in the DFT code, with a search for lower electronic states (149 atoms): 105 s on one H200.", "ωB97M-V single points on 7 structures in the DFT code, with a search for lower electronic states (149 atoms): 146 s on one H200.", "r²SCAN+rVV10 force constants by finite differences in the DFT code, 8 runs (142 to 149 atoms): 316 to 590 s each on 16 vCPUs (AMD EPYC).", "r²SCAN+rVV10 force constants by finite differences in the DFT code, 4 runs (2 to 4 atoms): 27 to 79 s each on 8 vCPUs (AMD EPYC, Intel Xeon)."]}